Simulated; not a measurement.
{"formula": "(NH4)4P4S8·2H2O", "space_group": "Pbam", "property": "refractive index and optical absorption", "method": {"name": "r²SCAN+rVV10 by independent particles, moved to HSE06's gap, without excitons, local fields, phonons or spin–orbit coupling", "program": "dft", "known_error": "In our tests on three crystals of molecules or rare-gas atoms the refractive index was 6 to 9% too high, partly because their relaxed cells are denser than the measured ones."}, "notes": ["Local fields, which are strong in a molecule or a molecular ion, would lower the index most along its bonds, and can halve the birefringence.", "The onsets rest on HSE06's gap, which is too narrow in such crystals, and leave out excitons, which lower a real edge and so take back much of that error, or reverse it. In our two tests, that gap lay 0.3 and 0.4 eV above the measured edge of absorption.", "Coordinates of k are in the reciprocal axes of the conventional cell.", "The remaining notes are on the crystal's structure and ground state.", "In a crystal of molecules, the gap in r²SCAN+rVV10 was typically 35 to 45% narrower than by G₀W₀ in our tests."], "values": {"refractive_index_at_long_wavelengths": 2.03, "electronic_permittivity": 4.11, "refractive_index_at_589_nm": 2.11, "refractive_index_at_589_nm_by_polarisation": {"along a": 2.17, "along b": 2.12, "along c": 2.05}, "birefringence_at_long_wavelengths": 0.115, "birefringence_at_589_nm": 0.125, "abbe_number": 16, "onset_of_direct_absorption_at_1_per_μm_eV": 3.73, "onset_above_band_gap_eV": 0.16, "onset_of_direct_absorption_at_10_per_μm_eV": 4.02, "direct_absorption_at_589_nm_per_μm": 0, "efficiency_of_an_ideal_solar_cell_0.5_μm_thick_by_direct_absorption_percent": 0.5}, "structure": {"cell": {"a": 8.143, "b": 14.008, "c": 8.645}, "sites": [["N", "4g", 0.1973, 0.1905, 0], ["N", "4h", 0.1151, 0.8415, 0.5], ["H", "4g", 0.0713, 0.1856, 0], ["H", "4g", 0.2382, 0.2607, 0], ["H", "4h", 0.2399, 0.8312, 0.5], ["H", "4h", 0.0918, 0.9133, 0.5], ["H", "8i", 0.065, 0.8088, 0.4044], ["H", "8i", 0.1843, 0.9105, 0.089], ["H", "8i", 0.2615, 0.655, 0.0967], ["P", "8i", 0.0808, 0.5675, 0.3661], ["O", "4g", 0.1498, 0.8729, 0], ["S", "8i", 0.0426, 0.3233, 0.2769], ["S", "8i", 0.1951, 0.0386, 0.2883]], "relaxed_in": "r²SCAN+rVV10", "starting_structure": "a measured one from the Crystallography Open Database"}, "ground_state": {"method": "r²SCAN+rVV10", "program": "dft", "energy_above_hull_meV_per_atom": 14, "magnetic_order": "none"}, "notes_on_the_results": {"notes": ["Every transition is moved up by 0.68 eV, which makes the least direct gap 3.71 eV, as in HSE06. The band gap in HSE06 is 3.57 eV, and without phonons nothing is absorbed between the two.", "The transition across r²SCAN+rVV10's least direct gap, at a point near k = (0, 0, 0.4), is forbidden or nearly so: its Kane energy 2|p|²/m is under 0.01 eV. The first transition at that point whose mean Kane energy is 1 eV or more lies 0.32 eV higher.", "The polarisations' onsets lie close together: their spread, from where one reaches 1 per μm to where all do, is 0.01 eV.", "Up to 11 eV, the mean ε₂, smoothed by 0.1 eV, has 6 peaks, of which the lowest in energy and the most prominent are 4.8 at 4.4 eV, 4.0 at 5.5 eV, 5.8 at 8.4 eV and 5.4 at 9.3 eV."]}, "run_times": {"this_property": ["HSE06 single point with band energies (76 atoms, 8 k-points, bands at 6 k-points): 30 s on 32 vCPUs (AMD EPYC).", "r²SCAN+rVV10 single point with independent-particle optics (76 atoms, 18 k-points, 335 bands, k·p interpolation between the k-points): 56 s on 16 vCPUs (AMD EPYC).", "r²SCAN+rVV10 single point with independent-particle optics (76 atoms, 18 k-points, 1 k-point for the optics, 115 empty bands): 33 s on 16 vCPUs (AMD EPYC).", "Together these used 40 vCPU-minutes."]}}